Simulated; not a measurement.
{"formula": "C9H7BrN2O4", "space_group": "P2_1", "property": "relaxed structure and formation energy", "method": {"name": "r²SCAN+rVV10", "program": "dft", "known_error": "On molecular and organic crystals with hydrogen in our tests, none with a Hubbard U, it put 14 formation energies 0.1 eV per atom below their measured enthalpies, and made volumes 5% too small, on average. Its competing phases and elements may have used any of our builds. Put on one zero, their energies agreed within 0.13 meV per atom in nine of ten, but about one magnetic run in fifty ended in another state."}, "notes": ["The hull is built from a list of measured and predicted phases of these elements, in the same method. Most of those were relaxed by a learned potential and then loosely by DFT, which in a few left the potential's cell as it was.", "The formation energy leaves out zero-point energy, which matters with so much hydrogen, and in our tests those of compounds rich in N–H bonds lay 0.06 to 0.19 eV per atom below their measured enthalpies.", "The cohesive energy is relative to free atoms, and not to free molecules.", "An organic compound can lie far above the hull and still keep, since its bonds change only over high barriers.", "The groups are judged by their atoms' distances, and leave out bonds to metals.", "A label such as C1 counts that element's sites, in the structure's order.", "The formation energy is relative to graphite, H₂ molecules, O₂ molecules, N₂ molecules and solid Br₂.", "Our list of phases has no other structure of this formula, so none was compared.", "In a crystal of molecules, the gap in r²SCAN+rVV10 was typically 35 to 45% narrower than by G₀W₀ in our tests."], "structure": {"cell": {"a": 7.343, "b": 6.267, "c": 10.592, "beta": 89}, "sites": [["C", "2a", 0.0937, 0, 0.1243], ["C", "2a", 0.1419, 0.8877, 0.3252], ["C", "2a", 0.1483, 0.7627, 0.4327], ["C", "2a", 0.1741, 0.1916, 0.1967], ["C", "2a", 0.2084, 0.0965, 0.3239], ["C", "2a", 0.2233, 0.8521, 0.541], ["C", "2a", 0.2891, 0.0599, 0.5383], ["C", "2a", 0.2849, 0.1852, 0.4296], ["C", "2a", 0.3394, 0.2855, 0.1277], ["H", "2a", -0.0083, 0.3731, 0.1199], ["H", "2a", 0.0245, 0.6908, 0.1831], ["H", "2a", 0.0948, 0.6016, 0.4341], ["H", "2a", 0.226, 0.7613, 0.6279], ["H", "2a", 0.3049, 0.3203, 0.0298], ["H", "2a", 0.3374, 0.3469, 0.4295], ["H", "2a", 0.3892, 0.4287, 0.174], ["O", "2a", 0.0489, 0.0105, 0.014], ["O", "2a", 0.0383, 0.3512, 0.2057], ["O", "2a", 0.3515, 0.6955, 0.8674], ["O", "2a", 0.4529, 0.9423, 0.1041], ["N", "2a", 0.0738, 0.8362, 0.2063], ["N", "2a", 0.4937, 0.1304, 0.1212], ["Br", "2a", 0.3758, 0.1886, 0.6883]], "relaxed_in": "r²SCAN+rVV10", "before_relaxation": {"source": "a measured one from the Crystallography Open Database", "space_group": "P2_1", "cell": {"a": 7.437, "b": 6.48, "c": 10.87, "beta": 90.19}, "sites": [["C", "2a", 0.0974, 0, 0.1162], ["C", "2a", 0.1406, 0.8823, 0.3123], ["C", "2a", 0.1419, 0.7593, 0.4164], ["C", "2a", 0.1835, 0.1812, 0.1925], ["C", "2a", 0.2098, 0.0829, 0.3166], ["C", "2a", 0.2135, 0.841, 0.5241], ["C", "2a", 0.2783, 0.0391, 0.5267], ["C", "2a", 0.28, 0.1636, 0.4235], ["C", "2a", 0.3486, 0.2645, 0.1304], ["H", "2a", 0.0074, 0.3591, 0.1334], ["H", "2a", 0.0247, 0.7247, 0.1735], ["H", "2a", 0.0961, 0.6258, 0.4142], ["H", "2a", 0.2174, 0.7607, 0.595], ["H", "2a", 0.3183, 0.3043, 0.0468], ["H", "2a", 0.3268, 0.2966, 0.4262], ["H", "2a", 0.3889, 0.3871, 0.1737], ["O", "2a", 0.054, 0.0178, 0.0087], ["O", "2a", 0.0571, 0.3439, 0.2003], ["O", "2a", 0.3466, 0.6696, 0.8583], ["O", "2a", 0.4603, 0.9289, 0.1103], ["N", "2a", 0.0743, 0.8396, 0.1941], ["N", "2a", 0.4988, 0.11, 0.1275], ["Br", "2a", 0.3644, 0.1562, 0.6769]]}}, "values": {"formation_energy_eV_per_atom": -0.222, "energy_above_hull_meV_per_atom": 386, "cohesive_energy_eV_per_atom": 4.93, "band_gap_eV": 2.16, "gap_is_direct": false, "least_direct_gap_eV": 2.18, "density_g_per_cm3": 1.96, "volume_Å3_per_atom": 10.59, "magnetic_order": "none", "covalent_groups_of_non_metals_per_formula_unit": {"C9H7BrN2O4": 1}, "dimensions_of_bonding": 0, "is_polar": true, "nearest_neighbours_Å": {"H–O": 0.99, "H–N": 1.01, "C–H": 1.08, "C–O": 1.22, "O–N": 1.22, "C–C": 1.38, "C–Br": 1.9}, "neighbours": {"C1": "1 O at 1.22 Å, 1 N at 1.35 Å (O–C–N 129°) and 1 C at 1.55 Å", "C2": "2 C at 1.38 and 1.40 Å and 1 N at 1.40 Å", "C3, C6 and C8": "1 H at 1.08 Å and 2 C at 1.38 to 1.40 Å (C–C–C 117 to 120°)", "C4": "1 O at 1.41 Å and 3 C (1 at 1.50, 1 at 1.52 and 1 at 1.55 Å)", "C5": "3 C (1 at 1.38, 1 at 1.40 and 1 at 1.50 Å)", "C7": "2 C at 1.39 Å (122° apart) and 1 Br at 1.90 Å", "C9": "2 H at 1.09 Å (110° apart), 1 N at 1.49 Å and 1 C at 1.52 Å (N–C–C 112°)", "H1": "1 O at 0.99 Å, facing 1 O at 1.69 Å (O–H···O 156°)", "H2": "1 N at 1.01 Å, facing 1 O at 2.14 Å (N–H···O 148°)", "H3, H4, H5, H6 and H7": "1 C at 1.08 to 1.09 Å", "O1": "1 C at 1.22 Å", "O2": "1 H at 0.99 Å and 1 C at 1.41 Å", "O3 and O4": "1 N at 1.22 to 1.23 Å", "N1": "1 H at 1.01 Å and 2 C at 1.35 and 1.40 Å (C–N–C 112°)", "N2": "2 O at 1.22 and 1.23 Å (125° apart) and 1 C at 1.49 Å", "Br": "1 C at 1.90 Å"}, "lowest_mixture_of_other_formulas": [{"formula": "C", "share_of_atoms": 0.304}, {"formula": "NH4Br", "space_group": "P-43m", "share_of_atoms": 0.261, "formation_energy_eV_per_atom": -0.6, "structure_is_from": "the Materials Project"}, {"formula": "NH4HCO3", "space_group": "Pccn", "share_of_atoms": 0.217, "formation_energy_eV_per_atom": -0.965, "structure_is_from": "the Materials Project"}, {"formula": "CO2", "space_group": "Pa-3", "share_of_atoms": 0.13, "formation_energy_eV_per_atom": -1.384, "structure_is_from": "the Materials Project"}, {"formula": "C3H3O3N3", "space_group": "C2/c", "share_of_atoms": 0.087, "formation_energy_eV_per_atom": -0.711, "structure_is_from": "the Materials Project"}], "energy_above_that_mixture_meV_per_atom": 386}, "measured": ["Measured at an unlisted temperature: a = 7.437 Å, b = 6.480 Å, c = 10.870 Å and β = 90.19° (Zhang et al., RSC Advances, 2011; COD 7238431). The relaxed volume is 7.0% smaller. In the measured cell, the relaxed fractional coordinates put every atom but H within 0.20 Å of its measured place, and every H within 0.38 Å. A measured place of H is often rough, above all where it was found with X-rays, which hardly see H and put it too near the atom that it is bonded to.", "Measured: volume 11.39 Å³/atom (296 K, diffraction)."], "notes_on_the_results": {"notes": ["DFT reaches this structure both by itself and after a learned potential has taken the relaxation's first steps. No distortion of lower symmetry was looked for, except any that an order of spins or orbitals brings, so the crystal may be unstable against one.", "Its volume ends 7% smaller than in the measured structure from which it began. The calculation leaves out thermal and zero-point expansion.", "The strongest bonds, judged by their lengths, form separate C₉H₇O₄N₂Br groups, and the shortest contact between those is H–O at 1.69 Å. Between atoms other than H it is O–O at 2.62 Å.", "No moments survive from a start with parallel spins.", "The band gap is indirect, from the zone-boundary point k = (0.5, 0, 0) to the zone-boundary point k = (0, 0, 0.5). The least direct gap lies at the zone-boundary point k = (0.5, 0, 0). Here k is in the reciprocal axes of the conventional cell."]}, "run_times": {"relaxation_and_ground_state": ["The learned potential PET-MAD, first guess at the structure, which DFT may not use (46 atoms): 34 s on 4 vCPUs (AMD EPYC).", "r²SCAN+rVV10 single point, 2 runs (46 atoms, 18 k-points, spin-polarised): 17 to 22 s each on 16 vCPUs (Intel Xeon).", "r²SCAN+rVV10 relaxation, 3 runs (46 atoms): from 37 s (18 k-points, 16 steps) to 46 s (80 k-points, 2 steps) on 16 vCPUs (Intel Xeon), summing to 2.1 min.", "r²SCAN+rVV10 single point with band energies, 2 runs (46 atoms, 18 k-points): 12 s (bands at 20 k-points) and 31 s (bands at 73 k-points) on 16 vCPUs (Intel Xeon).", "Together these used 57 vCPU-minutes."]}}